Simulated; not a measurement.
{"formula": "Ca4AsTe2Br", "space_group": "P2/m", "property": "electric field gradients and quadrupole couplings", "method": {"name": "r²SCAN+rVV10", "program": "dft", "known_error": "In our tests on 74 crystals, 83 quadrupole couplings of various elements lay typically 10% from the measured ones, and within 25% four times in five, though small ones can be far off."}, "notes": ["The gradients are for atoms at rest. Vzz is the tensor's principal value of largest size. A coupling is the size of eQVzz/h, for the isotope's tabulated quadrupole moment Q (Stone, IAEA, INDC(NDS)-0833, 2021). A site's number counts its element's sites in the structure's order.", "Spin–orbit coupling is left out, which can move the gradients at and beside Te. In our tests it moved some heavy elements' by next to nothing, and Bi's in Bi₂Se₃ by over half.", "The remaining notes are on the crystal's structure and ground state.", "Without spin–orbit coupling, a narrow gap in r²SCAN+rVV10 of a compound of Sb, Te, Hg or Tl can be too wide as well as too narrow.", "With spin–orbit coupling a gap in r²SCAN+rVV10 is usually too narrow, so it needn't be nearer the real one than the gap without."], "caution": "Some of these results are doubtful; see the notes after them.", "values": {"sites": {"Ca1": {"Vzz_1e21_V_per_m2": -3.15, "asymmetry": 0.17, "isotope": "43Ca", "quadrupole_coupling_size_MHz": 3.1, "highest_NQR_line_MHz": 0.663}, "Ca2": {"Vzz_1e21_V_per_m2": 2.39, "asymmetry": 0.16, "isotope": "43Ca", "quadrupole_coupling_size_MHz": 2.36, "highest_NQR_line_MHz": 0.504}, "As": {"Vzz_1e21_V_per_m2": 2.96, "asymmetry": 0.71, "isotope": "75As", "quadrupole_coupling_size_MHz": 22.2, "highest_NQR_line_MHz": 12.0}, "Te1": {"Vzz_1e21_V_per_m2": -6.06, "asymmetry": 0.93}, "Te2": {"Vzz_1e21_V_per_m2": 8.1, "asymmetry": 0.09}, "Br": {"Vzz_1e21_V_per_m2": -4.03, "asymmetry": 0.6, "Vzz_axis": "at 24° to its shortest bond (to Ca)", "isotope": "79Br", "quadrupole_coupling_size_MHz": 30.1, "highest_NQR_line_MHz": 15.9}}}, "structure": {"cell": {"a": 7.544, "b": 4.391, "c": 7.556, "beta": 108.84}, "sites": [["Ca", "2m", 0.2304, 0, 0.7558], ["Ca", "2n", 0.2278, 0.5, 0.2301], ["As", "1a", 0, 0, 0], ["Te", "1f", 0, 0.5, 0.5], ["Te", "1g", 0.5, 0, 0.5], ["Br", "1e", 0.5, 0.5, 0]], "relaxed_in": "r²SCAN+rVV10", "starting_structure": "a calculated one from the Alexandria database"}, "ground_state": {"method": "r²SCAN+rVV10", "program": "dft", "energy_above_hull_meV_per_atom": 39, "magnetic_order": "none"}, "notes_on_the_results": {"notes": ["By Löwdin's projections, Br's p orbital along the axis of Vzz holds 1.83 electrons, and the two across it 1.82 each on average. These counts move charge from anions to cations, so they compare only between sites with like neighbours, and to about 0.03 electron. In our tests an imbalance of under 0.2 electron followed the gradient poorly.", "Where the asymmetry is near 1, Vzz's sign and axis say little."]}, "run_times": {"this_property": ["r²SCAN+rVV10 single point with electric field gradients (8 atoms, 150 k-points): 20 s on 4 vCPUs (Intel Xeon).", "r²SCAN+rVV10 single point (8 atoms, 150 k-points): 32 s on 4 vCPUs (Intel Xeon).", "Together these used 3.5 vCPU-minutes."]}}